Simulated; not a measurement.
{"formula": "La2MgNiO6", "space_group": "R-3", "property": "effective masses", "method": {"name": "r²SCAN+U without spin–orbit coupling or phonons, as the bare bands' conductivity masses, averaged over each edge's carriers at 300 K", "program": "The DFT code and BoltzTraP2 26.3.1", "known_error": "We have no test on the edges of a gap that may lie between d levels, whose masses depend strongly on the functional and the U."}, "notes": ["A carrier's mass is the harmonic mean over directions.", "The distance to the next band is the least at one k-point, among the states within 0.1 eV of the edge.", "Coordinates of k are in the reciprocal axes of the conventional cell.", "The remaining notes are on the crystal's structure and ground state.", "In a compound of low-spin Fe, Co or Ni without moments, the gap in r²SCAN+U can be too wide as well as too narrow."], "values": {"electron_mass_mₑ": 1.4, "electron_masses_by_direction_mₑ": {"in the ab plane": 1.5, "along c": 1.3}, "electron_density_of_states_mass_mₑ": 2.8, "effective_density_of_conduction_states_at_300_K_per_cm3": 1.2e+20, "conduction_bottom_at": "zone-boundary point k = (0, 0.5, 1)", "distance_to_the_next_conduction_band_eV": 0.69, "hole_mass_mₑ": 2.7, "hole_masses_by_direction_mₑ": {"in the ab plane": 3.8, "along c": 1.8}, "hole_density_of_states_mass_mₑ": 2.9, "effective_density_of_valence_states_at_300_K_per_cm3": 1.2e+20, "valence_top_at": "Γ", "distance_to_the_next_valence_band_eV": 0.07}, "structure": {"cell": {"a": 5.476, "c": 13.177}, "sites": [["La", "6c", 0, 0, 0.2508], ["Mg", "3a", 0, 0, 0], ["Ni", "3b", 0, 0, 0.5], ["O", "18f", 0.0152, 0.4569, 0.2475]], "relaxed_in": "r²SCAN+U (U = 2.4 eV on Ni)", "starting_structure": "a calculated one from the Materials Project"}, "ground_state": {"method": "r²SCAN+U", "program": "dft", "energy_above_hull_meV_per_atom": 0, "magnetic_order": "none"}, "run_times": {"this_property": ["r²SCAN+U single point with band energies (10 atoms, 7×7×7 k-mesh, bands at 90 k-points): 17 s on 4 vCPUs (AMD EPYC).", "r²SCAN+U single point with band energies, 4 runs (10 atoms, 7×7×7 k-mesh): from 11 s (bands at 268 k-points) to 13 s (bands at 303 k-points) on 16 vCPUs (AMD EPYC), summing to 46 s.", "BoltzTraP2, band interpolation and Boltzmann transport (10 atoms, 7 bands, 621 irreducible k-points): 11 s on 4 vCPUs (AMD EPYC).", "Together these used 14 vCPU-minutes."]}}